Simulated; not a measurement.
{"formula": "Zr3Ag2Al7", "space_group": "R-3m", "property": "relaxed structure and formation energy", "method": {"name": "r²SCAN", "program": "dft", "known_error": "On alloys and other crystals with few anions or none in our tests, it missed measured formation enthalpies by 0.05 eV per atom and volumes by 1.5% on average. Its competing phases and elements may have used any of our builds. Put on one zero, their energies agreed within 0.13 meV per atom in nine of ten, but about one magnetic run in fifty ended in another state."}, "notes": ["A learned potential took the relaxation's first steps, and DFT finished it. No distortion of lower symmetry was looked for, except any that an order of spins or orbitals brings, so the crystal may be unstable against one.", "The hull is built from a list of measured and predicted phases of these elements, in the same method. Most of those were relaxed by a learned potential and then loosely by DFT, which in a few left the potential's cell as it was.", "In our tests the cohesive energies of 22 transition metals missed by 0.4 eV per atom on average, and a compound carries its elements' errors in proportion.", "The states at the Fermi level are averaged over about 0.1 eV.", "A label such as Zr1 counts that element's sites, in the structure's order.", "The formation energy is relative to ω-Zr (lower in r²SCAN than its usual form), fcc Ag and fcc Al.", "Our list of phases has no other structure of this formula, so none was compared."], "structure": {"cell": {"a": 5.342, "c": 25.382}, "sites": [["Zr", "3a", 0, 0, 0], ["Zr", "6c", 0, 0, 0.1434], ["Ag", "6c", 0, 0, 0.3345], ["Al", "3b", 0, 0, 0.5], ["Al", "18h", 0.1635, 0.8365, 0.2482]], "relaxed_in": "r²SCAN", "before_relaxation": {"source": "a calculated one from the Alexandria database", "space_group": "R-3m", "cell": {"a": 5.364, "c": 25.579}, "sites": [["Zr", "3a", 0, 0, 0], ["Zr", "6c", 0, 0, 0.1437], ["Ag", "6c", 0, 0, 0.3345], ["Al", "3b", 0, 0, 0.5], ["Al", "18h", 0.1633, 0.8367, 0.2477]]}}, "values": {"formation_energy_eV_per_atom": -0.399, "energy_above_hull_meV_per_atom": 81, "cohesive_energy_eV_per_atom": 4.39, "band_gap_eV": 0.0, "states_at_fermi_level_per_eV_per_atom": 0.32, "unenhanced_sommerfeld_coefficient_mJ_per_K2_per_mol_of_atoms": 0.75, "density_g_per_cm3": 5.39, "volume_Å3_per_atom": 17.42, "magnetic_order": "none", "dimensions_of_bonding": 3, "is_polar": false, "nearest_neighbours_Å": {"Al–Al": 2.6, "Ag–Al": 2.65, "Zr–Al": 3.05, "Zr–Ag": 3.08}, "neighbours": {"Zr1": "6 Ag at 3.08 Å, 12 Al at 3.44 Å and 2 Zr at 3.64 Å", "Zr2": "12 Al (6 at 3.05, 3 at 3.06 and 3 at 3.14 Å) and 4 Zr (3 at 3.30 and 1 at 3.64 Å)", "Ag": "6 Al (3 at 2.65 and 3 at 2.66 Å), 3 Zr at 3.08 Å and 3 Ag at 3.08 Å", "Al1": "6 Al at 2.60 Å and 6 Zr at 3.14 Å [icosahedron]", "Al2": "5 Al (1 at 2.60, 2 at 2.62 and 2 at 2.72 Å), 2 Ag at 2.65 and 2.66 Å and 5 Zr (2 at 3.05, 1 at 3.06 and 2 at 3.44 Å) [icosahedron]"}, "lowest_mixture_of_other_formulas": [{"formula": "ZrAl2", "space_group": "P6_3/mmc", "share_of_atoms": 0.625, "formation_energy_eV_per_atom": -0.607, "structure_is_from": "the Materials Project"}, {"formula": "Ag4Al", "space_group": "P2_13", "share_of_atoms": 0.208, "formation_energy_eV_per_atom": -0.062, "structure_is_by_analogy": true}, {"formula": "ZrAl3", "space_group": "I4/mmm", "share_of_atoms": 0.167, "formation_energy_eV_per_atom": -0.525, "structure_is_from": "the Materials Project"}], "energy_above_that_mixture_meV_per_atom": 81}, "notes_on_the_results": {"notes": ["No lower state came from starting with parallel or opposed spins."]}, "run_times": {"relaxation_and_ground_state": ["The learned potential PET-MAD, first guess at the structure, which DFT may not use (12 atoms): 11 s on 4 vCPUs (AMD EPYC).", "r²SCAN single point, 7 runs (12 atoms): from 9 s (200 k-points, light settings) to 34 s (500 k-points) on 4 vCPUs (Intel Xeon), summing to 2.2 min.", "r²SCAN single point, 3 runs (24 atoms, spin-polarised, light settings): from 9 s to 52 s (both of those: 100 k-points) on 16 vCPUs, summing to 72 s.", "r²SCAN relaxation, 2 runs (12 atoms): 7 s (196 k-points, 5 steps) and 9 s (500 k-points, 4 steps) on 16 vCPUs.", "r²SCAN single point with band energies (12 atoms, 256 k-points, bands at 150 k-points): 15 s on 16 vCPUs (Intel Xeon).", "Together these used 37 vCPU-minutes."]}}